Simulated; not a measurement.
{"fragment": "PF3", "formula": "PF3", "covered_by": "SiCl*, 9 in the cell, or 8.6 a nm²", "face": "δ-Ni₂Si(100)", "about": "Part of a network of reactions for the thermal atomic layer deposition of Ni2Si on itself. The slab was cut from the crystal at rev-vdW-DF2's lattice (a = 5.016, b = 3.715, c = 7.040 Å), and is 6.9 Å thick, with its lowest 44% of atoms held and Ni outermost. In rev-vdW-DF2 it had the lowest surface energy, by only 1 to 3%, of 57 endings of 9 low-index faces that aren't polar, each in its smallest cell, at chemical potentials midway between those of the film's equilibria with its two neighbouring solids. In rev-vdW-DF2's tests of this slab with Cl, CO and an adatom, a finer k-mesh than the energies' moved an energy of adsorption by up to 0.007 eV (0.5%), a wider cell (where the site was the same) by 0.009 eV (0.7%), and more held layers by 0.07 eV (5.0%), where the percentages are of those energies' mean size. The film is taken to be this form of the crystal, though it may grow in another, or be amorphous.", "method": "Plane-wave PAW DFT in our DFT code. rev-vdW-DF2 made the structures and vibrations, from starts that learned potentials proposed, and r²SCAN+rVV10, optB88-vdW and RPBE are single points on those structures. optB88-vdW is close kin to rev-vdW-DF2, so their agreement shows little. RPBE has no dispersion, so it binds large fragments too weakly, to the slab and to each other. A star marks what is adsorbed. Energies are electronic, with no zero-point energy unless they say so. PET-MAD ran with D3 dispersion. The slab is Ni48Si24, with its lowest 32 atoms held, in a cell of 1.05 nm² by 27.5 Å, with a dipole correction. Its k-mesh is 2×2 shifted for structures and 3×3 for energies, which are extrapolated from a Gaussian smearing of 0.2 eV. Each energy had a search for lower electronic states. rev-vdW-DF2's also tested for a magnet, and the other methods have spin only where it found one. In a bond or a structure the slab's atoms are marked (s) and the layer's (l), and z is from the slab's highest atom under the layer alone. Atoms count as bonded within 1.22 times the sum of their covalent radii plus 0.1 Å, and hollows of different stacking aren't told apart. Wavenumbers are with the slab held still, so by the reduced mass the stretch of a bond to one of its atoms is too low, by up to about half where that atom is much the lighter. The layer is held still too, so the stretch of a heavy atom's bond to one of its light atoms can be several times too low. The layer's copies are spectators, and whatever the equation names is added to them. Every structure has that same count, which stay whole on the slab but are arranged anew, and its energy is taken against the layer alone, as its own search arranged it, which needn't be the lowest way. What is added can squeeze the spectators into the rest of a small cell, which can cost more than on a wide face at this coverage. Only a metal atom that is added, bare or in a complex, may bond to spectators, and not if one of its ligands is their like. Any other bond to one counts as another species, and so as another step. Whether such a layer would form, or last at a process's temperature, isn't tested here.", "the_layer_alone_in_rev-vdW-DF2": {"copies_by_their_bonds": {"Si to 2 Ni": 5, "Si to 3 Ni": 2, "Si to 3 Ni and 1 Si": 1, "Si to 4 Ni and 3 Si": 1}, "contacts_of_bonding_length_between_copies": {"Cl–Si": 1, "Si–Si": 6}}, "known_errors": ["Against 9 binding energies of H, O and small molecules on Ru, Rh and Ir, derived from measurements, the mean absolute error was 0.33 eV (29% of the mean size) in rev-vdW-DF2, 0.49 (43%) in r²SCAN+rVV10, 0.33 (29%) in optB88-vdW and 0.29 (25%) in RPBE. In rev-vdW-DF2, all of them were too strong. RPBE's error is mostly that of NH₃ and two alkanes, which it binds too weakly or not at all. In rev-vdW-DF2, 7 differences between them of over 0.2 eV (0.61 on average) were 25% off, and 100% had the right sign. So rev-vdW-DF2 missed our pass mark (0.2 eV and 25%, with differences under 50% off and 85% right in sign). Trends between faces are barely tested. No measured case had a halogen, a precursor or a large ligand, or was on Mo or a compound.", "That check is of clean faces. Among spectators only two values were checked, water's binding among O on Ru and CO's barrier to burning among O on Rh (with 0.44 of a layer, against the measured 0.5), and the mean absolute error was 0.18 eV (20% of the mean size) in rev-vdW-DF2, 0.33 (37%) in r²SCAN+rVV10, 0.18 (21%) in optB88-vdW and 0.27 (30%) in RPBE. These are too few for a pass.", "A lower arrangement may exist. A fragment that is no step's reactant has seldom had such a start.", "Of 161 random states and tops on covered faces, a search twice as long from another seed found one lower by over 0.1 eV for 29 (18%), by 1.12 eV at most, and only a higher one for 25. It found one for 1 of the 2 that had none.", "In 14 random cases with no spin in the narrower cells, VASP's r²SCAN+rVV10 gave the saddles' heights over their two ends within 0.008 eV of this program's on average (1.0% of their mean size), and 0.04 eV at worst."], "search": "The learned potential PET-MAD relaxed 64 starts, and then 48 changes to the lowest. One more had DFT's state on the clean face, held while the spectators settled. Some were set aside, as a spectator broke up (25 starts); it bonded to a spectator (7 starts); a spectator rose out of contact with the slab (2 starts). Another learned potential relaxed the lowest again. DFT relaxed 6 of the proposed structures.", "reaction": "PF3(g) → PF3*", "its_energy_eV": {"covered": {"rev-vdW-DF2": -0.15, "r²SCAN+rVV10": -0.18, "optB88-vdW": -0.23, "RPBE": 0.06, "range": "0.29 eV, 187% of their mean size (0.08 eV without RPBE)", "signs": "differ, but only by RPBE's"}, "clean": {"rev-vdW-DF2": -1.64, "r²SCAN+rVV10": -1.98, "optB88-vdW": -1.62, "RPBE": -1.16}}, "rise_from_the_clean_face_eV": {"rev-vdW-DF2": 1.49, "r²SCAN+rVV10": 1.8, "optB88-vdW": 1.39, "RPBE": 1.22, "range": "0.58 eV, 39% of their mean size (0.41 eV without RPBE)", "signs": "agree"}, "in_rev-vdW-DF2": {"bonded": "it lies clear of the slab", "bonded_on_the_clean_face": "P to 1 Ni", "bonds_to_the_slab_Å": "none, and the nearest contact is 5.98 Å", "own_bonds_Å": {"F1–P2": 1.59, "P2–F3": 1.59, "P2–F4": 1.59}, "bader_charge_e": -0.01, "bader_charges_e": {"F1": -0.79, "P2": 2.37, "F3": -0.79, "F4": -0.79}, "work_function_eV": {"the_layer_alone": 5.65, "with_it": 5.31}, "wavenumbers_cm-1": "8 17 27 34 39 40 318 319 446 792 794 830", "to_the_nearest_spectators_Å": ["F4–Cl(l) 3.23", "F1–Cl(l) 3.38", "F3–Cl(l) 3.39"], "structure_Å": "F1 0.00 0.00 6.19; P2 0.02 1.55 6.56; F3 1.49 1.87 6.04; F4 -0.78 2.09 5.30; Cl(l) -0.52 3.31 2.32; Cl(l) 0.83 -0.47 2.94; Cl(l) 3.03 1.85 3.03"}, "notes": ["PF3* is bound differently on the clean face (P to 1 Ni), so the two faces' values are of unlike states."], "run_times": ["a search for a fragment's layers with the learned potential PET-MAD (100 atoms): 3,895 s on 16 vCPUs (AMD EPYC).", "anneals by molecular dynamics, and relaxations with a learned potential, and not DFT (90 atoms): 187 s on one shared H100.", "relaxations with a learned potential, and not DFT, 2 runs (90 to 94 atoms): 1 to 2 s each on one shared H100.", "rev-vdW-DF2 relaxation of a slab in our DFT code, 11 runs (90 to 94 atoms): 67 to 491 s each on 16 vCPUs (AMD EPYC, Intel Xeon).", "rev-vdW-DF2 single point on a slab in our DFT code, with a search for lower electronic states, 6 runs (90 to 94 atoms): 25 to 1,056 s each on 16 vCPUs (AMD EPYC, Intel Xeon).", "a search for a fragment's poses with the learned potential PET-MAD (76 atoms): 538 s on 16 vCPUs (AMD EPYC).", "a search for a fragment's poses among spectators with the learned potential PET-MAD (94 atoms): 395 s on 16 vCPUs (AMD EPYC).", "a search for spectators' places around a held fragment with the learned potential PET-MAD (94 atoms): 319 s on 16 vCPUs (Intel Xeon).", "r²SCAN+rVV10 single point on a slab in our DFT code, with a search for lower electronic states, 3 runs (90 to 94 atoms): 151 to 299 s each on 16 vCPUs (AMD EPYC, Intel Xeon).", "optB88-vdW single point on a slab in our DFT code, with a search for lower electronic states, 3 runs (90 to 94 atoms): 48 to 126 s each on 16 vCPUs (AMD EPYC, Intel Xeon).", "RPBE single point on a slab in our DFT code, with a search for lower electronic states, 3 runs (90 to 94 atoms): 50 to 263 s each on 16 vCPUs (AMD EPYC, Intel Xeon).", "rev-vdW-DF2 force constants of an adsorbate by finite differences in our DFT code (94 atoms): 759 s on 16 vCPUs (Intel Xeon)."]}